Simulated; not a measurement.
{"formula": "La3Pd4Al7", "space_group": "C2/m", "property": "orbital make-up of the electronic states", "method": {"name": "r²SCAN, with Löwdin's projections of the states", "program": "our DFT code", "known_error": "In our tests on 61 crystals, our DFT code and VASP agreed within 0.05 eV on a centre and 1 point on a share nine times in ten, but another choice of orbitals often changes a share by 10 to 60% of itself, and typically moves a centre by 0.1 eV, or by 0.3 for an early metal's d and 0.7 for a metal's p."}, "notes": ["Our DFT code projects the states on free atoms' orbitals, made orthogonal by Löwdin's method, and our own script averages over energy, so counts and shares are approximate.", "A shell's centre is the mean energy of the middle 80% of its filled states, over all its element's atoms, and its marks are the means around their 10% and 90% points. Its count includes its share of the bonds, so a formally empty shell has one too.", "Energies are from the Fermi level, and states are counted down to −12 eV, or −17 for La 5d and Al 3p. A shell may have gaps between its marks, so its centre is a mean and needn't be a level. Weight in a distant band can pull a mark far out, and the centre too.", "Densities of states are of both spins, and are converged to about 5%, except beside narrow peaks and in dips. Those at the Fermi level are averaged over about 0.1 eV, so beside a steep edge they take in its tail.", "The rest of the states lies in shells that aren't named, such as most elements' outer s, or in no orbital, as between the atoms. Most metals' empty p shells aren't projected on, so their neighbours' counts and shares take in part of that weight.", "The d shell of La is wide enough to take in part of the neighbours' states, so its weight in the filled states and at the Fermi level can be too high.", "The f shell of La is empty in the free atom, so its count is mixed in from other states, and its weight in the filled states and at the Fermi level depends much on the projection."], "values": {"filled_shells": {"La 5d": {"electrons_per_atom": 2.3, "centre_eV": -2.49, "lower_mark_eV": -6.0, "upper_mark_eV": -0.3}, "La 4f": {"electrons_per_atom": 0.2, "centre_eV": -1.93, "lower_mark_eV": -4.5, "upper_mark_eV": -0.3}, "Pd 4d": {"electrons_per_atom": 9.3, "centre_eV": -3.69, "lower_mark_eV": -4.8, "upper_mark_eV": -2.4}, "Al 3p": {"electrons_per_atom": 2.1, "centre_eV": -2.92, "lower_mark_eV": -7.0, "upper_mark_eV": -0.5}}, "states_at_the_fermi_level_per_eV_per_atom": 0.45, "mean_states_per_eV_per_atom_in_ranges_from_the_fermi_level": {"−1.5 to 0 eV": 0.51, "−0.3 to 0 eV": 0.5, "0 to 0.3 eV": 0.48, "0 to 1.5 eV": 0.47}, "shares_at_the_fermi_level_percent": {"Al 3p": 43, "La 5d": 34, "Pd 4d": 10, "La 4f": 3, "the rest": 11}, "states_at_the_fermi_level_per_eV_per_atom_of_its_element": {"La 5d": 0.7, "La 4f": 0.071, "Pd 4d": 0.15, "Al 3p": 0.38}}, "structure": {"cell": {"a": 15.838, "b": 4.389, "c": 9.645, "beta": 124.09}, "sites": [["La", "2a", 0, 0, 0], ["La", "4i", 0.3067, 0, 0.3066], ["Pd", "4i", 0.1169, 0, 0.8435], ["Pd", "4i", 0.3402, 0, 0.7124], ["Al", "2c", 0, 0, 0.5], ["Al", "4i", 0.1474, 0, 0.4205], ["Al", "4i", 0.3195, 0, 0.9794], ["Al", "4i", 0.4963, 0, 0.7055]], "relaxed_in": "r²SCAN", "starting_structure": "a calculated one from the Alexandria database"}, "ground_state": {"method": "r²SCAN", "program": "our DFT code", "energy_above_hull_meV_per_atom": 48, "magnetic_order": "none"}, "notes_on_the_results": {"notes": ["Within 1.5 eV of the Fermi level the density of states, per eV and atom and averaged over about 0.1 eV, is highest (0.66) at +0.80 eV. Within 1.5 eV of the Fermi level it is lowest (0.35) at +1.25 eV."]}, "run_times": {"this_property": ["Our DFT code, r²SCAN single point with density of states (14 atoms, 9×9×9 k-mesh, 17×17×17 k-mesh for the density of states): 6.5 min on 16 vCPUs (AMD EPYC)."]}}